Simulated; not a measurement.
{"formula": "Ag5NiCl12", "space_group": "C2/m", "property": "orbital make-up of the electronic states", "method": {"name": "r²SCAN+U+rVV10 (U = 2.4 eV on Ni), with Löwdin's projections of the states", "program": "our DFT code", "known_error": "In our tests on eleven compounds of Cr to Ni, VASP's U, which acts on other orbitals than our DFT code's, gave the d states 1 to 9 points more of the valence edge, in one made the lowest empty state another band's, and moved the d states' centre up by up to 0.4 eV and the anion's p down by up to 0.6 in the five where those were compared, while another choice of orbitals often changes a share by 10 to 60% of itself."}, "notes": ["Our DFT code projects the states on free atoms' orbitals, made orthogonal by Löwdin's method, and our own script averages over energy, so counts and shares are approximate.", "A shell's centre is the mean energy of the middle 80% of its filled states, over all its element's atoms, and its marks are the means around their 10% and 90% points. Its count includes its share of the bonds, so a formally empty shell has one too.", "Energies are from the valence-band top, and states are counted down to −12 eV, or −17 for Cl 3p. A shell may have gaps between its marks, so its centre is a mean and needn't be a level. Weight in a distant band can pull a mark far out, and the centre too.", "The U lowers the filled states of the shell that it acts on and raises the empty ones, so these figures depend on its size.", "The shares of the highest filled and the lowest empty state are means over any states that are degenerate with them. Those within 0.3 eV can differ, since a flatter band nearby can outweigh that state.", "The rest of the states lies in shells that aren't named, such as most elements' outer s, or in no orbital, as between the atoms. Most metals' empty p shells aren't projected on, so their neighbours' counts and shares take in part of that weight.", "The remaining notes are on the crystal's structure and ground state.", "r²SCAN+U+rVV10 can choose the wrong magnetic order, or give one to a crystal that really has none."], "caution": "The crystal's structure or ground state is in some doubt; see the notes after the results.", "values": {"filled_shells": {"Ag 4d": {"electrons_per_atom": 9.5, "centre_eV": -3.25, "lower_mark_eV": -4.7, "upper_mark_eV": -1.2}, "Ni 3d": {"electrons_per_atom": 8.3, "centre_eV": -3.54, "lower_mark_eV": -5.5, "upper_mark_eV": -1.8}, "Cl 3p": {"electrons_per_atom": 5.4, "centre_eV": -2.57, "lower_mark_eV": -4.6, "upper_mark_eV": -0.6}}, "shares_within_0.3_eV_of_the_valence_band_top_percent": {"Cl 3p": 70, "Ag 4d": 29, "the rest": 1}, "shares_within_0.3_eV_of_the_conduction_band_bottom_percent": {"Cl 3p": 62, "Ag 4d": 35, "the rest": 2}, "shares_of_the_highest_filled_state_percent": {"Cl 3p": 71, "Ag 4d": 29}, "shares_of_the_lowest_empty_state_percent": {"Cl 3p": 60, "Ag 4d": 36, "Ni 3d": 1, "the rest": 3}, "other_spins_edge_below_the_valence_band_top_eV": 0.07, "other_spins_edge_above_the_conduction_band_bottom_eV": 0.08, "top_and_bottom_have_opposite_spins": true}, "structure": {"cell": {"a": 6.272, "b": 11.504, "c": 11.571, "beta": 101.67}, "sites": [["Ag", "2a", 0, 0, 0], ["Ag", "4g", 0, 0.3331, 0], ["Ag", "4h", 0, 0.1598, 0.5], ["Ni", "2d", 0, 0.5, 0.5], ["Cl", "4i", 0.2485, 0, 0.6278], ["Cl", "4i", 0.3548, 0, 0.1283], ["Cl", "8j", 0.1447, 0.1673, 0.8706], ["Cl", "8j", 0.2175, 0.348, 0.6169]], "relaxed_in": "r²SCAN+U+rVV10 (U = 2.4 eV on Ni)", "starting_structure": "a calculated one from the Alexandria database"}, "ground_state": {"method": "r²SCAN+U+rVV10", "program": "our DFT code", "energy_above_hull_meV_per_atom": 39, "magnetic_order": "ferrimagnetic"}, "notes_on_the_results": {"notes": ["The remaining notes are on the crystal's structure and ground state.", "The electrons with a U may settle in several states, and this is the lowest that a search found in this cell.", "The crystal has moments on Ag, which has no U, and in our tests on such compounds so narrow a gap in r²SCAN+U+rVV10 was typically a seventh of HSE06's."]}, "run_times": {"this_property": ["Our DFT code, r²SCAN+U+rVV10 single point with density of states (18 atoms, 108 k-points, 500-point k-mesh for the density of states, spin-polarised): 2.8 min on 16 vCPUs (Intel Xeon)."]}}